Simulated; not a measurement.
{"material": "amorphous In₅₉Hf₂₄Si₁₇ oxide", "nominal_atomic_percent": {"Hf": 8.87, "In": 21.81, "O": 63.03, "Si": 6.28}, "how_its_cells_were_made": "The learned potential PET-MAD-S 1.6 cooled 6 melts of about 101 atoms (starting temperature 4000 to 4400 K) at 88 to 98 K/ps, with its pressure corrected to DFT's, to 45% of their starting temperature, and then to 300 K in a few ps. VASP, in r²SCAN+rVV10 without spin, then relaxed each glass's atoms and volume at 0 K. Springs kept the hot anions from pairing. So fast a quench leaves more disorder than a real glass has, and the composition may really crystallise or unmix.", "cell": "Number 4 of 5. One cell's values scatter about the glass's.", "atoms_in_the_cell": {"Hf": 9, "In": 22, "O": 63, "Si": 6}, "structure": {"method": "A learned potential's quench, last relaxed in r²SCAN+rVV10 by our DFT code.", "cubic_cell_side_angstrom": 10.988, "positions_angstrom": {"Hf": [[8.72, 4.49, 4.89], [6.19, 5.22, 9.92], [2.67, 7.64, 6.58], [4.05, 2.86, 10.88], [6.83, 10.35, 3.22], [9.98, 1.9, 3.44], [6.36, 2.46, 5.01], [9.94, 1.23, 8.42], [6.01, 1.33, 8.92]], "In": [[4.69, 10.64, 6.54], [4.42, 7.83, 9.23], [7.68, 7.66, 0.38], [1.26, 10.48, 6.16], [0.3, 2.58, 0.07], [1.12, 7.51, 3.64], [9.46, 7.49, 6.84], [9.8, 5.21, 1.48], [3.64, 9.75, 3.61], [9.58, 10.56, 0.5], [6.08, 7.22, 6.56], [2.48, 5.07, 9.37], [0.23, 7.71, 10.42], [4.67, 10.71, 0.34], [2.09, 2.23, 7.79], [0.82, 4.51, 5.81], [1.97, 10.39, 9.32], [7.43, 2.0, 1.3], [8.03, 7.52, 3.59], [10.24, 5.01, 8.69], [6.03, 4.84, 2.26], [2.54, 5.5, 1.4]], "O": [[9.56, 1.4, 10.45], [10.42, 7.04, 8.63], [8.29, 9.34, 10.22], [4.53, 8.62, 7.19], [5.89, 3.22, 9.67], [4.21, 1.08, 9.78], [9.66, 7.14, 0.64], [1.1, 4.31, 7.93], [10.59, 0.11, 4.31], [9.17, 3.1, 1.92], [0.42, 1.3, 1.71], [2.13, 2.09, 3.33], [3.15, 1.24, 1.05], [8.5, 2.32, 4.69], [0.33, 9.75, 10.61], [2.18, 8.99, 5.01], [6.59, 0.69, 10.91], [6.82, 4.22, 4.06], [3.98, 5.24, 2.92], [8.25, 9.62, 4.57], [4.34, 6.81, 5.28], [7.36, 5.44, 0.7], [4.32, 5.03, 10.86], [5.73, 1.44, 6.78], [5.51, 9.8, 4.75], [7.88, 1.94, 8.4], [7.35, 3.8, 6.49], [10.56, 4.45, 10.66], [5.66, 6.12, 8.24], [10.61, 3.64, 4.32], [1.62, 8.95, 7.73], [9.06, 10.5, 8.07], [3.5, 9.36, 10.27], [8.67, 0.41, 2.2], [7.68, 8.84, 2.06], [2.04, 10.4, 2.53], [3.39, 3.3, 8.94], [8.96, 5.71, 3.31], [1.49, 6.42, 5.44], [0.94, 1.36, 9.42], [3.25, 7.67, 2.99], [5.14, 9.99, 2.15], [0.31, 1.11, 6.94], [5.93, 6.87, 3.14], [4.49, 2.81, 4.49], [3.05, 6.61, 8.18], [3.23, 0.51, 5.03], [6.38, 10.31, 8.52], [5.59, 3.05, 1.32], [1.95, 6.61, 10.7], [5.87, 7.3, 10.55], [9.9, 5.45, 6.34], [10.44, 9.09, 5.95], [10.27, 8.48, 3.44], [2.16, 3.65, 0.4], [7.72, 8.22, 7.79], [9.72, 3.18, 7.66], [2.9, 0.26, 7.58], [2.24, 2.94, 5.79], [8.05, 4.7, 8.9], [7.81, 6.74, 5.52], [0.77, 5.9, 2.38], [6.51, 1.29, 3.37]], "Si": [[7.84, 9.61, 8.65], [4.38, 6.68, 3.65], [1.98, 0.95, 2.14], [8.11, 3.45, 7.86], [3.08, 2.11, 4.66], [9.88, 9.65, 4.52]]}}, "density": {"method": "The volume that VASP's r²SCAN+rVV10 gave after the learned potential's quench.", "known_error": "It was 4% from the measured density (root mean square) in 45 oxide glasses and dense films.", "g_per_cm3": 6.65}, "thermal_conductivity": {"method": "Calculated by the harmonic theory of Allen and Feldman, in r²SCAN+rVV10 without spin, by our plane-wave PAW DFT code. That relaxed the cell's atoms again at its volume, to 0.003 eV/Å, and found its force constants by perturbation theory, at 500 eV and Γ. They were interpolated to 4×4×4 wavevectors, with the long-ranged forces of the Born charges. A mode's diffusivity sums its couplings to the others by the heat flux, and we gave that sum's delta function a Gaussian's standard deviation of 1.1 meV, which is four spacings of the lower half of the modes. The modes have Bose–Einstein statistics, and the structure is frozen at every temperature. Anharmonicity, the long free paths of sound waves, any electrons' heat and a film's interfaces are left out.", "known_error": "It usually reads low, and it failed its check on films. For about 55 bulk oxide glasses at room temperature, it gave a median 0.8 of the measured value, and 0.65 to 1.1 for eight in ten. About a quarter of those were measured as diffusivities, which we multiplied by our own heat capacities. For 19 oxide and nitride films the median was 0.8 too, but that range was 0.5 to 1.6, and it predicted the changes between one laboratory's films no better than assuming none. In–Zn and In–Ga–Zn oxides read 0.45 to 0.75, and no oxide of Hf or Zr could be checked. Other temperatures are nearly unchecked, and the cold values can be much lower still, as Si₃N₄'s was at 100 K.", "at_300_k_w_per_m_k": 0.668, "along_x_y_and_z_at_300_k_w_per_m_k": [0.677, 0.667, 0.659], "by_temperature_w_per_m_k": {"100 K": 0.381, "150 K": 0.493, "200 K": 0.573, "250 K": 0.629, "300 K": 0.668, "400 K": 0.717, "500 K": 0.744, "600 K": 0.76}}, "dielectric_response": {"method": "Perturbation theory in r²SCAN+rVV10 by our DFT code, on a shifted 2×2×2 mesh, with the ions' part from the harmonic modes at Γ. One soft mode can dominate that part in a cell.", "known_error": "These weren't themselves checked against measurements. In 356 oxide cells both constants were a median 2% above those of a method in VASP, whose static constant erred by about 25% against measured oxides. That one was 1.6 to 1.8 times too high for five of nine films with much La or Zr, and only 0.4 to 0.6 of the four highest measured constants, those of Nb₂O₅, SrTa₂O₆, LaLuO₃ and a bismuth borate.", "electronic_dielectric_constant": 3.9, "static_dielectric_constant": 13.7, "mean_born_charges_e": {"Hf": 4.81, "In": 3.26, "O": -2.14, "Si": 3.32}}, "notes_on_the_results": {"remarks": ["One melt gave no relaxation. The relaxation stalled."]}, "run_times": ["r²SCAN+rVV10 relaxation, perturbation theory with a field and Allen–Feldman sums in our DFT code (100 atoms): 687 s on 16 vCPUs (AMD EPYC)."]}